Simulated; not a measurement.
{"formula": "K3CeSn2Se6", "space_group": "C2/m", "property": "Mössbauer parameters", "of": {"nucleus": "119Sn"}, "method": {"name": "r²SCAN+rVV10", "program": "dft", "known_error": "In our tests its isomer shifts missed 27 measured ones by 0.12 mm/s on average, and its splittings were typically a quarter off, and too large for tin(II)."}, "notes": ["The parameters are for atoms at rest. Velocities are for the γ ray of 23.87 keV. The splitting has the sign of eQVzz, for the excited level's tabulated quadrupole moment Q of −132 mb (Stone, IAEA, INDC(NDS)-0833, 2021).", "The isomer shift is against CaSnO₃ or SnO₂, from the density at the nucleus by a straight line that is fitted to the measured shifts of 27 sites. How well it ranks similar crystals hasn't been tested.", "Spin–orbit coupling is left out, which can move the gradients at and beside Ce and Sn. In our tests it moved some heavy elements' by next to nothing, and Bi's in Bi₂Se₃ by over half.", "The remaining notes are on the crystal's structure and ground state.", "r²SCAN leaves the 4f electron of trivalent Ce at the Fermi level, which can make an insulator a metal. A partly filled 4f shell has several states in r²SCAN, and a calculation can end in one that is up to 0.1 eV per atom above the lowest."], "values": {"sites": {"Sn": {"isomer_shift_mm_per_s": 3.24, "quadrupole_splitting_mm_per_s": 0.02, "Vzz_1e21_V_per_m2": -0.26, "asymmetry": 0.04, "Vzz_axis": "at 58° to its shortest bond (to Se)"}}}, "structure": {"cell": {"a": 7.378, "b": 12.775, "c": 7.881, "beta": 108.14}, "sites": [["K", "2a", 0, 0, 0], ["K", "4g", 0, 0.3299, 0], ["Ce", "2d", 0, 0.5, 0.5], ["Sn", "4h", 0, 0.1662, 0.5], ["Se", "4i", 0.2414, 0, 0.7073], ["Se", "8j", 0.2325, 0.3361, 0.7064]], "relaxed_in": "r²SCAN+rVV10", "starting_structure": "a calculated one from the Alexandria database"}, "ground_state": {"method": "r²SCAN+rVV10", "program": "dft", "energy_above_hull_meV_per_atom": 56, "magnetic_order": "none"}, "notes_on_the_results": {"notes": ["By Löwdin's projections, Sn's valence shell holds 1.74 s and 1.77 p electrons, of which the p orbital along the axis of Vzz holds 0.61 electrons, and the two across it 0.58 each on average. These counts move charge from anions to cations, so they compare only between sites with like neighbours, and to about 0.03 electron. In our tests an imbalance of under 0.2 electron followed the gradient poorly. In a few test crystals an s electron was worth about +3.6 mm/s of shift, and a p electron −0.4."]}, "run_times": {"this_property": ["r²SCAN+rVV10 single point with electric field gradients, 2 runs (12 atoms): 35 s (525 k-points) and 42 s (256 k-points) on 16 vCPUs.", "r²SCAN+rVV10 single point (12 atoms, 256 k-points): 74 s on 16 vCPUs (Intel Xeon).", "Together these used 40 vCPU-minutes."]}}